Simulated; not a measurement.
{"subject": "a clean grain boundary", "material": "Au (fcc)", "boundary": "Σ5 (430)/(100)[001] asymmetric tilt boundary", "method": "Plane-wave PAW DFT in our DFT code, at 0 K, without vibrations or spin–orbit coupling. The cell is a periodic bicrystal of 136 atoms, with two equivalent boundaries about 14 Å apart. r²SCAN relaxed its atoms (to 0.01 eV/Å, from a shaken start in place of the program's test for saddles) and its third vector, with the other two held at r²SCAN's bulk lattice. The boundary's energy is the bicrystal's excess over the perfect crystal, on the same k-points in the plane. The work of separation is the energy to part one boundary into two faces in the same repeat, so it has no plastic work and no larger reconstruction. The faces are as the cut leaves them, and may keep part of the boundary. r²SCAN relaxed the faces on a coarser mesh, and their energy is on the bicrystal's. The values in PBEsol and RPBE are single points on r²SCAN's structures, scaled evenly to each method's own bulk volume. The bicrystal's mesh has 40 k-points, a Gaussian smearing of 0.15 eV is extrapolated to none, and the smooth cutoff's middle is 450 eV in r²SCAN, 450 eV in PBEsol and 450 eV in RPBE. The search for lower electronic states was on for these energies.", "search": "Potentials only proposed the structures. 2,957 trials, many with annealing, varied the grains' slide and the boundary's number of atoms, in repeats of up to 2 coincidence cells. Most ran on the learned potential NEP89, and the learned potential PET-MAD ranked the best. The first two searches, which were independent, ended on the same energy. r²SCAN relaxed 9 candidates, and this is the lowest that ended soundly, or the simplest within 0.003 J/m² plus 0.7% of it. The cut is the weakest that the potential found among 105 flat and wavy ones.", "lab_check": "This sort missed its lab check, of clean boundaries in metals. The median of three of our higher-energy boundaries stood for a polycrystal. The energies were measured hot, and ours are at 0 K. Works of separation are unchecked.", "our_tests": "These are of samples from all our crystals. Of 62 boundaries searched again, about three times as long and from other seeds, 4 fell by 3 to 5% in energy and no other by over 1%. In 30, grains 1.7 times as thick changed the energy by 1.3% on average (at most 6.5%), and the excess volume by 0.03 Å (10% of its mean). Relaxing 13 again, with no symmetry and the program's own tolerances and test for saddles, left 12 within 0.5%, while one grain of the other transformed. On six, VASP's r²SCAN was within 3% of our DFT code's in the work of separation, and in the energy within 4%, or 0.003 J/m² for a twin of 0.02.", "geometry": {"disorientation_deg": 36.9, "lower_grain's_directions": {"x": "[001]", "y": "[3-40]"}, "r²SCAN_lattice_constants_A": [4.124, 4.124, 4.124], "in_series": ["the misorientation of the (310) twin, on other planes through [001], at 18.4° (the plane's inclination to (310))"]}, "boundary_energy_J_m2": {"r²SCAN": 0.388, "PBEsol": 0.533, "RPBE": 0.321}, "work_of_separation_J_m2": {"r²SCAN": 1.66, "PBEsol": 1.88, "RPBE": 0.94}, "agreement": "The methods agree on the sign of the boundary's energy, and span 55% of r²SCAN's value. The methods agree on the sign of the work of separation, and span 57% of r²SCAN's value.", "r²SCAN_plain_faces": {"about": "r²SCAN relaxed the perfect crystal's slab, 14 Å thick or more and in its smallest repeat, at the flat cut on this plane that the potential found weakest. Where the grains' planes differ, it's the mean of their two slabs. The work to those faces is the work of that cleaving less the boundary's energy.", "work_of_cleaving_the_perfect_crystal_J_m2": 2.17, "work_of_separation_to_those_faces_J_m2": 1.79}, "r²SCAN_form": {"about": "A bond joins atoms within 3.52 Å. An atom is disturbed if its nearest shells, of twelve or more atoms, lie, as a root mean square, over a tenth of the shortest bond from their places in either grain. A hole's radius is the distance from its middle to the nearest nucleus. Counts are for one boundary.", "excess_volume_A3_per_A2": 0.38, "repeat_in_coincidence_cells": 2, "repeat's_area_A2": 85.1, "the_boundary's_plane_is": "no mirror or glide plane", "disturbed_atoms_per_nm2": 30.6, "net_bonds_missing_per_nm2": 18.8, "bonds_cut_in_separation_per_nm2": 47.0, "shortest_distances_A": {"bicrystal": {"Au–Au": 2.69}, "bulk": {"Au–Au": 2.92}}, "roomiest_hole's_radius_A": {"bicrystal": 2.28, "bulk": 2.06}}, "r²SCAN_sites": {"about": "The 12 most disturbed of the boundary's unlike sites, and then the bulk's.", "columns": ["element", "height_over_the_boundary_A", "in_each_repeat", "bonds", "shortest_bond_A", "mean_bond_A", "voronoi_volume_A3", "bader_charge_e"], "rows": [["Au", 0.16, 1, 10, 2.69, 2.88, 18.2, -0.02], ["Au", 0.17, 1, 10, 2.69, 2.87, 18.2, -0.02], ["Au", 0.08, 1, 10, 2.74, 2.87, 17.9, -0.04], ["Au", 0.1, 1, 10, 2.76, 2.88, 17.9, -0.04], ["Au", -0.16, 1, 11, 2.76, 2.98, 19.4, 0.0], ["Au", -0.45, 1, 13, 2.84, 3.11, 20.2, 0.02], ["Au", -0.16, 1, 11, 2.74, 2.98, 19.1, -0.01], ["Au", -0.76, 1, 10, 2.76, 2.85, 17.8, -0.03], ["Au", 2.18, 1, 10, 2.74, 2.84, 17.9, -0.02], ["Au", -2.24, 1, 11, 2.78, 2.9, 18.0, -0.01], ["Au", -2.24, 1, 11, 2.78, 2.9, 18.1, -0.01], ["Au", 2.16, 1, 10, 2.76, 2.86, 18.3, -0.02], ["Au", "bulk", null, 12, 2.92, 2.92, 17.5, 0.0]]}, "r²SCAN_other_forms": [{"repeat_in_coincidence_cells": 2, "boundary_energy_J_m2": 0.414, "excess_volume_A3_per_A2": 0.41}, {"repeat_in_coincidence_cells": 1, "boundary_energy_J_m2": 0.449, "excess_volume_A3_per_A2": 0.42}], "r²SCAN_structure": {"about": "The relaxed bicrystal, in Cartesian Å. One boundary lies at z = 14.41, and the other at about -2.", "cell": [[8.249, 0.0, 0.0], [2.062, 10.311, 0.0], [-4.069, 3.823, 28.811]], "atoms": ["Au 4.04 9.77 0.22", "Au 8.28 9.77 0.22", "Au 2.02 2.28 0.64", "Au 6.20 2.27 0.64", "Au 2.05 5.14 0.98", "Au 6.16 5.11 1.01", "Au 2.05 8.06 1.41", "Au 6.17 8.05 1.52", "Au -0.01 0.64 1.82", "Au 4.11 0.63 1.85", "Au 8.24 3.52 2.24", "Au 4.10 3.52 2.25", "Au 4.10 6.39 2.72", "Au 8.25 6.39 2.72", "Au 4.10 9.29 3.10", "Au 8.25 9.29 3.10", "Au 2.05 1.86 3.50", "Au 6.18 1.86 3.50", "Au 2.05 4.74 3.91", "Au 6.18 4.74 3.91", "Au 2.06 7.64 4.34", "Au 6.18 7.63 4.35", "Au 6.18 10.52 4.75", "Au 2.06 10.53 4.75", "Au 0.00 3.10 5.15", "Au 4.12 3.09 5.15", "Au 4.12 5.98 5.59", "Au 8.25 5.98 5.59", "Au 4.12 8.87 6.00", "Au 8.25 8.87 6.00", "Au 2.06 1.44 6.39", "Au 6.19 1.44 6.39", "Au 2.06 4.33 6.80", "Au 6.19 4.33 6.80", "Au 6.19 7.22 7.24", "Au 2.07 7.22 7.24", "Au 2.07 10.10 7.64", "Au 6.19 10.10 7.64", "Au 4.13 2.68 8.03", "Au 0.01 2.67 8.04", "Au 4.13 5.57 8.47", "Au 0.01 5.57 8.48", "Au 4.13 8.45 8.89", "Au 8.26 8.45 8.89", "Au 4.12 11.33 9.28", "Au 8.28 11.33 9.28", "Au 2.06 3.92 9.66", "Au 6.21 3.92 9.67", "Au 6.21 6.79 10.14", "Au 2.07 6.79 10.14", "Au 6.20 9.68 10.53", "Au 2.08 9.67 10.57", "Au 4.14 2.26 10.86", "Au 0.01 2.25 10.98", "Au 4.15 5.20 11.38", "Au 0.01 5.17 11.40", "Au 4.11 8.04 11.74", "Au 0.05 8.03 11.75", "Au 4.09 10.85 12.17", "Au 8.33 10.85 12.17", "Au 2.09 3.51 12.47", "Au 6.20 3.54 12.50", "Au 2.07 6.34 13.12", "Au 6.23 6.37 13.18", "Au 6.21 9.30 13.45", "Au 6.22 12.10 13.65", "Au 2.09 9.75 13.95", "Au 4.14 4.60 14.25", "Au 0.04 4.48 14.25", "Au 4.07 7.78 14.49", "Au 0.10 7.79 14.50", "Au 0.62 12.14 14.57", "Au 3.57 12.14 14.58", "Au 6.18 4.00 16.28", "Au 2.12 4.00 16.29", "Au 6.22 8.10 16.32", "Au 4.17 10.11 16.38", "Au 0.01 10.12 16.38", "Au 6.21 12.21 16.40", "Au 2.09 8.10 16.45", "Au 0.02 5.97 16.57", "Au 4.16 6.02 16.59", "Au 2.09 12.23 16.82", "Au 6.22 10.15 18.47", "Au 0.00 8.10 18.48", "Au 4.15 3.95 18.50", "Au 4.18 8.12 18.50", "Au 6.21 6.03 18.54", "Au 2.09 6.03 18.55", "Au -0.05 12.22 18.56", "Au 4.23 12.21 18.56", "Au 2.09 10.10 18.58", "Au 0.03 4.02 18.60", "Au 2.09 12.22 20.57", "Au 6.22 8.08 20.57", "Au 0.03 10.14 20.58", "Au 4.16 6.06 20.59", "Au 4.15 10.14 20.59", "Au 2.09 3.99 20.60", "Au 2.09 8.08 20.61", "Au -2.03 3.99 20.61", "Au 0.02 6.05 20.63", "Au 6.22 12.22 20.63", "Au 6.21 10.12 22.60", "Au 4.16 4.04 22.62", "Au 4.07 12.23 22.63", "Au 0.10 12.22 22.63", "Au 4.15 8.10 22.65", "Au 0.03 8.11 22.66", "Au 2.07 6.01 22.69", "Au 2.09 10.18 22.70", "Au -2.01 6.04 22.71", "Au 0.02 3.99 22.73", "Au 6.21 12.21 24.38", "Au 2.08 8.11 24.61", "Au -2.03 8.17 24.63", "Au 4.15 6.04 24.74", "Au 2.09 12.24 24.79", "Au -2.02 4.02 24.82", "Au 2.07 4.03 24.82", "Au 0.03 6.03 24.88", "Au 4.12 10.13 24.91", "Au 0.06 10.14 24.92", "Au 4.73 12.31 26.62", "Au -0.56 12.31 26.63", "Au -2.11 6.34 26.69", "Au 2.17 6.35 26.71", "Au 2.10 9.54 26.95", "Au -2.04 9.66 26.95", "Au 4.15 4.39 27.24", "Au 2.09 12.35 27.55", "Au 0.03 4.84 27.75", "Au 0.01 7.76 28.01", "Au 4.17 7.79 28.07", "Au 0.04 10.59 28.70", "Au 4.15 10.62 28.72"]}, "run_times": ["search for the boundary's low forms, on the learned potential NEP89 (in LAMMPS) and the learned potential PET-MAD, 2 runs: 745 to 849 s each on 16 vCPUs (AMD EPYC, Intel Xeon).", "r²SCAN relaxation of the bulk, in our DFT code (1 atoms): 11 s on 16 vCPUs (AMD EPYC).", "r²SCAN relaxation of one form of the boundary, with single points of it and of the perfect crystal, in our DFT code, 5 runs (65 to 126 atoms): 605 to 1,026 s each on 16 vCPUs (AMD EPYC, AMD EPYC 9755, Intel Xeon Platinum 8259CL).", "r²SCAN relaxation of one form of the boundary, with single points of it and of the perfect crystal, in our DFT code, 4 runs (136 to 144 atoms): 627 to 1,449 s each on 32 vCPUs (AMD EPYC, AMD EPYC 9755, Intel Xeon).", "r²SCAN single points of the bicrystal and the perfect crystal, in our DFT code, 2 runs (136 to 144 atoms): 1,731 to 3,670 s each on 32 vCPUs (AMD EPYC 9755, Intel Xeon).", "search for the weakest cut, on the learned potential PET-MAD (136 atoms): 84 s on 16 vCPUs (Intel Xeon).", "r²SCAN relaxation and single point of the cleaved cell, in our DFT code (136 atoms): 3,142 s on 32 vCPUs (Intel Xeon).", "PBEsol relaxation of the bulk, in our DFT code (1 atoms): 11 s on 16 vCPUs (AMD EPYC).", "PBEsol single points of the bicrystal and the perfect crystal, in our DFT code (136 atoms): 2,234 s on 32 vCPUs (AMD EPYC 9755).", "PBEsol single point of the cleaved cell, in our DFT code (136 atoms): 406 s on 32 vCPUs (Intel Xeon).", "RPBE relaxation of the bulk, in our DFT code (1 atoms): 11 s on 16 vCPUs (AMD EPYC).", "RPBE single points of the bicrystal and the perfect crystal, in our DFT code (136 atoms): 2,263 s on 32 vCPUs (Intel Xeon).", "RPBE single point of the cleaved cell, in our DFT code (136 atoms): 1,125 s on 32 vCPUs (AMD EPYC 9755).", "r²SCAN single points of the bicrystal and the perfect crystal, in our DFT code (72 atoms): 1,638 s on 16 vCPUs (Intel Xeon).", "search for the perfect crystal's weakest flat cut, on the learned potential PET-MAD (34 atoms): 20 s on 8 vCPUs (Intel Xeon).", "r²SCAN relaxation and single point of the cleaved cell, in our DFT code (34 atoms): 453 s on 16 vCPUs (Intel Xeon).", "r²SCAN relaxation and single point of the cleaved cell, in our DFT code (7 atoms): 49 s on 8 vCPUs (AMD EPYC)."]}